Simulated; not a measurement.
{"formula": "Mg3PN", "space_group": "R-3c", "property": "orbital make-up of the electronic states", "method": {"name": "r²SCAN, with Löwdin's projections of the states", "program": "our DFT code", "known_error": "In our tests on 61 crystals, our DFT code and VASP agreed within 0.05 eV on a centre and 1 point on a share nine times in ten, but another choice of orbitals often changes a share by 10 to 60% of itself, and typically moves a centre by 0.1 eV, or by 0.3 for an early metal's d and 0.7 for a metal's p."}, "notes": ["Our DFT code projects the states on free atoms' orbitals, made orthogonal by Löwdin's method, and our own script averages over energy, so counts and shares are approximate.", "A shell's centre is the mean energy of the middle 80% of its filled states, over all its element's atoms, and its marks are the means around their 10% and 90% points. Its count includes its share of the bonds, so a formally empty shell has one too.", "What a shell has below the lowest energy that is counted, as in the 2s bands of N, O and F, is left out, so its count can be short.", "Energies are from the valence-band top, and states are counted down to −12 eV. A shell may have gaps between its marks, so its centre is a mean and needn't be a level. Weight in a distant band can pull a mark far out, and the centre too.", "The shares of the highest filled and the lowest empty state are means over any states that are degenerate with them. Those within 0.3 eV can differ, since a flatter band nearby can outweigh that state.", "The remaining notes are on the crystal's structure and ground state.", "The gap in r²SCAN is typically 20 to 30% too narrow, by our tests."], "caution": "Some of these results are doubtful; see the notes after them.", "structure": {"cell": {"a": 5.902, "c": 14.311}, "sites": [["Mg", "18e", 0.4481, 0, 0.25], ["P", "6a", 0, 0, 0.25], ["N", "6b", 0, 0, 0]], "relaxed_in": "r²SCAN", "starting_structure": "a calculated one from the Alexandria database"}, "values": {"filled_shells": {"P 3p": {"electrons_per_atom": 5.0, "centre_eV": -2.11, "lower_mark_eV": -4.6, "upper_mark_eV": -0.7}, "N 2p": {"electrons_per_atom": 5.1, "centre_eV": -2.85, "lower_mark_eV": -4.6, "upper_mark_eV": -1.0}}, "shares_within_0.3_eV_of_the_valence_band_top_percent": {"P 3p": 65, "N 2p": 31, "the rest": 4}, "shares_within_0.3_eV_of_the_conduction_band_bottom_percent": {"P 3p": 2, "the rest": 98}, "shares_of_the_highest_filled_state_percent": {"P 3p": 67, "N 2p": 31, "the rest": 2}, "shares_of_the_lowest_empty_state_percent": {"the rest": 100}}, "ground_state": {"method": "r²SCAN", "program": "our DFT code", "energy_above_hull_meV_per_atom": 0, "magnetic_order": "none"}, "notes_on_the_results": {"notes": ["The rest of the states lies in shells that aren't named, such as most elements' outer s, or in no orbital, as between the atoms. At the conduction-band bottom it is so large that the named shells are a poor description. Most metals' empty p shells aren't projected on, so their neighbours' counts and shares take in part of that weight."]}, "run_times": {"this_property": ["Our DFT code, r²SCAN single point with density of states (10 atoms, 5×5×5 k-mesh, 12×12×12 k-mesh for the density of states): 10 s on 16 vCPUs (AMD EPYC)."]}}